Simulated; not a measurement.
{"formula": "Sc3RuC4", "space_group": "C2/m", "property": "plasma frequency and Fermi velocity", "method": {"name": "r²SCAN", "program": "The DFT code and BoltzTraP2 26.3.1", "known_error": "In our tests on 28 metals, its plasma frequencies missed the measured ones by 13% in the median and were mostly too high, most of all in the magnets Fe and FeSn, at 1.7 and 2.6 times the measured."}, "notes": ["BoltzTraP2 interpolated the bands from 853 irreducible k-points. The sums over the Fermi surface are at 300 K, without spin–orbit coupling. The plasma frequency is Drude's, unscreened. All electrons are taken to have one mean free path λ, which isn't calculated. Correlations that make electrons heavier are left out."], "structure": {"cell": {"a": 12.803, "b": 4.471, "c": 6.678, "beta": 105.13}, "sites": [["Sc", "2a", 0, 0, 0], ["Sc", "2c", 0, 0, 0.5], ["Sc", "4i", 0.3094, 0, 0.4045], ["Sc", "4i", 0.3113, 0, 0.9061], ["Ru", "4i", 0.4997, 0, 0.2641], ["C", "8j", 0.1285, 0.1596, 0.315], ["C", "8j", 0.1294, 0.1592, 0.8138]], "relaxed_in": "r²SCAN", "starting_structure": "a measured one from the Crystallography Open Database"}, "values": {"plasma_frequency_eV": 2.68, "rms_fermi_velocity_1e5_m_per_s": 3.8, "resistivity_times_mean_free_path_1e-16_ohm_m2": 28.4, "lowest_plasma_frequency_eV": 1.77, "highest_plasma_frequency_eV": 3.73, "resistivity_times_mean_free_path_along_best_axis_1e-16_ohm_m2": 15.2, "resistivity_times_mean_free_path_along_worst_axis_1e-16_ohm_m2": 59.1}, "ground_state": {"method": "r²SCAN", "program": "dft", "energy_above_hull_meV_per_atom": 0, "magnetic_order": "none"}, "notes_on_the_results": {"notes": ["The plasma frequency is 3.73 eV along b, 2.12 at 6° from c and 1.77 at 6° from the normal to the bc plane, with a root mean square of 2.68.", "The resistivity times λ is 15.2 × 10⁻¹⁶ Ω m² along b, 43.1 at 6° from c and 59.1 at 6° from the normal to the bc plane, with a harmonic mean of 28.4."]}, "run_times": {"this_property": ["r²SCAN single point with band energies, 5 runs (16 atoms, 240 k-points): from 9 s (bands at 121 k-points) to 28 s (bands at 853 k-points) on 16 vCPUs (AMD EPYC), summing to 88 s.", "BoltzTraP2, band interpolation and Boltzmann transport, 3 runs (16 atoms, 5 bands): from 4 s (121 irreducible k-points) to 7 s (853 irreducible k-points) on 4 vCPUs (AMD EPYC), summing to 15 s.", "Together these used 24 vCPU-minutes."]}}